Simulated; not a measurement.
{"formula": "SrVO3", "space_group": "Pm-3m", "property": "phonon spectrum", "method": {"name": "harmonic phonons by finite displacements in r²SCAN+U", "program": "The DFT code for the forces and phonopy 4.13 for the interpolation, with our own scripts for the force constants and sums", "known_error": "Our tests against measurement had no spectrum whose electrons changed their state."}, "notes": ["The remaining notes are on the crystal's structure and ground state.", "A real form can lie above another if it is made at high pressure or temperature. DFT can also misrank two forms, as r²SCAN puts rutile above anatase, and hcp Co above bcc.", "r²SCAN+U can choose the wrong magnetic order, or give one to a crystal that really has none.", "A U can give moments to a compound with one d electron that really has none, as it does the metal SrVO₃, and VO₂, whose ions really pair."], "caution": "Some of these results are doubtful; see the notes after them.", "values": {"has_imaginary_modes": null, "highest_frequency_cm-1": null, "mean_frequency_cm-1": null, "zero_point_energy_meV_per_atom": null, "vibrational_entropy_J_per_K_mol_atoms": null, "isochoric_heat_capacity_J_per_K_mol_atoms": null}, "structure": {"cell": {"a": 3.844}, "sites": [["Sr", "1a", 0, 0, 0], ["V", "1b", 0.5, 0.5, 0.5], ["O", "3c", 0, 0.5, 0.5]], "relaxed_in": "r²SCAN+U (U = 1 eV on V)", "starting_structure": "a measured one from the Crystallography Open Database"}, "ground_state": {"method": "r²SCAN+U", "program": "dft", "energy_above_hull_meV_per_atom": 12, "magnetic_order": "ferromagnetic"}, "notes_on_the_results": {"notes": ["The spectrum isn't settled, since shifts of the atoms by about 0.003 Å changed the energy or the moments by more than harmonic forces allow.", "So the following numbers, which the forces give all the same, don't count as values. They may be far off, and show neither that the crystal is stable nor that it would distort. They were found by frozen waves at 5 distinct wavevectors, interpolated by phonopy from a superlattice that is at least 10 Å across. The lowest mode is 1636i cm⁻¹ at R.", "At Γ the optical modes are at 164 (×3), 287 (×3), 318 (×3) and 556 (×3) cm⁻¹. The whole spectrum's top is 1341 cm⁻¹.", "On the zone's boundary, where a wave doubles the cell, the lowest mode at each point is 1636i cm⁻¹ at R, 615i cm⁻¹ at M and 107i cm⁻¹ at X.", "With every imaginary mode, which is 5.3% of all, taken as a real one of the same size, the sums over the zone give a mean frequency of 333 cm⁻¹, a zero-point energy of 61.9 meV per atom, and at 298 K an entropy of 21.2 and a heat capacity of 19.8 J/(K·mol of atoms).", "The remaining notes are on the crystal's structure and ground state.", "The crystal lies 12 meV per atom above another structure of this formula, one built by analogy with a form of CaVO₃, in space group Cmmm.", "The V ions lie on a symmetry axis and, by a rough count from the net moment, may have their d level partly filled, and no run started from a Jahn–Teller distortion that alternates from ion to ion. So r²SCAN+U could have missed a gap that needs such a distortion, or an order of the orbitals or charges.", "The crystal comes out as a metal with its U, which suits insulators: a U favours moments, and an order of charges or orbitals that would open a gap can be missed."]}, "run_times": {"this_property": ["r²SCAN+U single point (5 atoms, 2,000 k-points, spin-polarised): 9 s on 4 vCPUs (AMD EPYC).", "r²SCAN+U single point, 10 runs (spin-polarised): from 32 s (5 atoms, 2,000 k-points) to 39 min (10 atoms, 1,000 k-points) on 16 vCPUs, summing to 95 min.", "r²SCAN+U single point (20 atoms, 500 k-points, spin-polarised): 31 min on 32 vCPUs (Intel Xeon).", "r²SCAN+U single point, with its SCF unconverged (20 atoms, 500 k-points, spin-polarised): 22 min on 16 vCPUs (AMD EPYC).", "phonopy, phonon spectrum and thermal properties from given force constants (5 atoms): 1 s on 4 vCPUs (Intel Xeon).", "Together these used 48 vCPU-hours."]}}